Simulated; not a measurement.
{"formula": "Zr6Rh5Ir", "space_group": "Immm", "property": "optical response and colour of a metal", "method": {"name": "r²SCAN", "program": "dft", "known_error": "In our tests on 21 metals, its reflectance near 633 nm missed the measured one by 4 percentage points in the median, but by 19 to 28 in copper, TiN and AuAl₂, and in an earlier test by 38 in VN."}, "notes": ["The spectrum is that of independent particles, without local fields or spin–orbit coupling. The free electrons' damping isn't calculated, but taken as 0.1 eV. The transitions between bands are smeared by 0.1 eV, and their lifetimes, which would smooth peaks and dips, are left out.", "A reflectance is a flat surface's at normal incidence, and the colour is that of its mirror reflection in daylight. They and ε are means over polarisations. The film is free-standing and has that mean ε, and the sunlight is AM1.5G. The sphere is far smaller than the wavelength, and a value for a range is a mean over photon energy. The dip is the lowest clear local minimum from 390 to 750 nm, and its place is only rough.", "The lowest plasmon is taken as the first energy at which ε₁ rises through zero with an ε₂ under 2, or under 5 if that zero is sharp. The strongest peak of energy loss can lie far higher. Over 8 eV ε₁ often grazes zero, so the plasmon can be many eV wide, and another zero could have counted. Its energy hasn't been tested against measurement."], "values": {"unscreened_plasma_energy_of_free_electrons_eV": 4.58, "least_unscreened_plasma_energy_over_polarisations_eV": 4.0, "polarisation_of_plasmon_and_onset": "along b", "lowest_plasmon_eV": 11.53, "interband_onset_eV": null, "reflectance_percent": {"450 nm": 37, "550 nm": 41, "633 nm": 51, "650 nm": 53}, "permittivity_at_633_nm": {"ε1": -3.3, "ε2": 11}, "dip_in_reflectance": {"wavelength_nm": 490, "reflectance_percent": 36}, "interband_ε2": {"0.5 eV": 101, "0.75 eV": 48, "1 eV": 28, "1.25 eV": 21, "1.5 eV": 15, "2 eV": 11, "3 eV": 11, "5 eV": 12}, "plasmonic_quality_−ε1/ε2_at_633_nm": 0.29, "colour_CIELAB": {"L*": 71, "a*": 8, "b*": 6, "C*": 10}, "sunlight_absorbed_by_an_opaque_piece_percent": 39, "daylight_through_a_10_nm_film_percent": 41, "width_of_hyperbolic_range_eV": 0.0, "absorption_of_a_small_sphere_in_water_um2_per_um3": {"400 to 700 nm": 18, "700 to 1350 nm": 5.7}, "mean_interband_ε2_from_800_to_2500_nm": 36}, "structure": {"cell": {"a": 4.604, "b": 6.577, "c": 14.057}, "sites": [["Zr", "4g", 0, 0.2544, 0], ["Zr", "8l", 0, 0.2466, 0.3351], ["Rh", "2b", 0, 0.5, 0.5], ["Rh", "4i", 0, 0, 0.1615], ["Rh", "4j", 0.5, 0, 0.3185], ["Ir", "2c", 0.5, 0.5, 0]], "relaxed_in": "r²SCAN", "starting_structure": "a calculated one from the Alexandria database"}, "ground_state": {"method": "r²SCAN", "program": "dft", "energy_above_hull_meV_per_atom": 80, "magnetic_order": "none"}, "notes_on_the_results": {"notes": ["The free electrons' plasma energy is 4.58 eV (4.0 along a, 5.3 along b and 4.3 along c). The plasmon is given for light polarised along b, where the crystal conducts best. That polarisation's ε₁ first rises through zero at 2.24 eV, but with an ε₂ of 9.7 that is too damped to count as a plasmon. The lowest zero that is sharp, or has little loss, is the plasmon at 11.53 eV.", "Up to 8 eV, the mean ε₂ of the transitions between bands has a local peak of 21 at 4.0 eV. For light polarised along b, the ε₂ of the transitions between bands is already over 1 at 0.3 eV, the lowest energy that is looked at, so no onset is given. A clear window, in which it stays under 1 just above the plasmon, is looked for only where the plasmon lies under 5 eV.", "Between 0.5 and 5 eV, a small sphere of it in water absorbs with its most prominent peak at 2.21 eV, where its cross-section for each volume is 22 μm² per μm³ and ε is −0.39 + 9.8i for the polarisation that absorbs most. By 5 eV that cross-section has risen further, to 44. The sphere's plasmon needs ε₁ near −3.5 and a small ε₂.", "From 2.20 eV to 2.27 eV, ε₁ is negative for one polarisation and positive for another. But to count as hyperbolic it has to be larger in size than ε₂ in both, and no such range is 0.05 eV wide. Within that stretch it comes nearest at 2.23 eV, where ε is 0.54 + 9.5i along a, −0.12 + 9.7i along b and −0.54 + 10i along c."]}, "run_times": {"this_property": ["r²SCAN single point with independent-particle optics (12 atoms, 320 k-points, 160-point k-mesh for the optics, 213 bands, k·p interpolation between the k-points): 4.2 min on 4 vCPUs (Intel Xeon)."]}}